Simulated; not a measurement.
{"material": "amorphous Hf₅₅Ta₃₈Si₇ oxide", "family": "amorphous high-κ oxides", "design": {"base": "Hf", "second": "Ta", "second_percent": 38, "third": "Si", "third_percent": 7, "fourth": null, "fourth_percent": 0, "nitrogen": 0}, "nominal_atomic_percent": {"Hf": 17.24, "O": 68.65, "Si": 2.19, "Ta": 11.91}, "method": "One cell of this glass, which learned potentials quenched from the melt and DFT then relaxed. One cell's values scatter about the glass's. Springs kept the hot anions from pairing. So fast a quench leaves more disorder than a real glass has, and the composition may really crystallise or unmix. VASP then calculated the cells in r²SCAN+rVV10 at one k-point, without spin. A cell counts as relaxed if no force is over 0.15 eV/Å. A learned potential proposes how the ions follow a strain or a field, and directions in which it slides are pinned. That can leave one cell's modulus a fifth too high. The moduli are Voigt's averages, an upper bound. Neighbours are counted within 1.32 times the cation's usual distance to its three nearest anions, and their means are over the cations. The mean bond length averages each kind of bond's median. The formation energy is from the elements' crystals and molecules, whose runs had their own cutoff and k-meshes, with no correction. The electrons' responses are plain r²SCAN's. The spectrum is of independent electrons on a finer mesh, with the empty bands raised by HSE06's shift. Tauc's line is fitted where α is 30,000 to 200,000 per cm, and no gap is given where it ends well below the cells' lowest transitions. The index is at 633 nm, from ε∞ in a finite field, with that spectrum's dispersion.", "check_against_measurements": {"summary": "Against measurements on dense films and bulk glasses of oxides and oxynitrides, this method's mean error, and its root-mean-square error in a change, were: density 1% low and 5% (45 cases); Young's modulus 18% low and 21% (29 cases); index 1% high and 3% (34 cases); dielectric constant κ 3% low and 37% (76 cases); Tauc gap 13% low and 23% (31 cases, and 1 with no value). Over amorphous materials of all sorts, they were 1% high and 2% for 50 bond lengths, and 1% high and 13% for 53 coordination numbers. No formation energy or thermal conductivity was compared.", "properties": {"density": {"bar": "met", "least_change_taken_as_resolved": "12%"}, "Young's modulus": {"bar": "missed, with an error in a change of 21% (23% among films), against a bar of 11% and 64% for predicting no change", "least_change_taken_as_resolved": "26%"}, "refractive index": {"bar": "missed, with an error in a change of 4.1% among films, against a bar of 3.5% and 19% for predicting no change", "least_change_taken_as_resolved": "7%"}, "dielectric constant κ": {"bar": "missed, with an error in a change of 37% (45% among films), against a bar of 15% and 90% for predicting no change", "least_change_taken_as_resolved": "57%"}, "Tauc gap": {"bar": "missed, with an error in a change of 23%, against a bar of 9% and 39% for predicting no change", "least_change_taken_as_resolved": "26%"}, "mean bond length": {"bar": "missed, with an error in a change of 2.7% among films, against a bar of 2% and 22% for predicting no change", "least_change_taken_as_resolved": "4%"}, "mean coordination number": {"bar": "missed, with an error in a change of 13% (15% among films), against a bar of 10% and 69% for predicting no change", "least_change_taken_as_resolved": "17%"}}}, "atoms_in_the_cell": {"Hf": 17, "O": 68, "Si": 2, "Ta": 12}, "density_g_per_cm3": 8.304, "youngs_modulus_gpa": 120.554, "mean_coordination": 6.0, "mean_bond_length_angstrom": 2.03, "formation_energy_ev_per_atom": -3.393, "static_dielectric_constant": 17.017, "refractive_index": 2.065, "tauc_gap_ev": 5.117, "bulk_modulus_gpa": 108.201, "shear_modulus_gpa": 45.862, "electronic_dielectric_constant": 4.123, "hse06_gap_between_levels_at_gamma_ev": 4.694, "failures": [], "structure_from_the_learned_potential": {"cubic_cell_side_angstrom": 10.824, "positions_angstrom": {"Hf": [[5.996, 9.877, 3.155], [8.028, 1.527, 4.067], [2.83, 5.493, 6.597], [5.679, 9.592, 9.276], [6.225, 0.741, 6.706], [1.765, 2.465, 0.206], [8.713, 8.329, 0.768], [0.471, 7.667, 9.172], [0.868, 0.023, 7.346], [2.587, 10.493, 10.168], [5.991, 6.635, 7.211], [7.45, 3.639, 7.174], [4.53, 4.083, 0.831], [3.867, 2.191, 8.332], [10.328, 0.902, 1.78], [8.591, 4.604, 2.443], [2.896, 10.43, 2.58]], "O": [[7.793, 1.951, 6.139], [3.033, 3.466, 6.888], [8.045, 4.434, 0.496], [4.166, 7.409, 6.278], [4.298, 5.597, 8.056], [9.93, 6.035, 8.625], [4.518, 5.844, 10.787], [5.487, 9.571, 7.137], [4.107, 9.768, 4.255], [5.86, 2.473, 7.818], [1.172, 9.565, 9.01], [5.142, 4.86, 2.541], [4.974, 2.79, 4.845], [4.489, 0.414, 9.314], [0.087, 2.802, 7.201], [10.221, 4.68, 3.802], [1.693, 1.188, 5.903], [0.666, 0.745, 0.161], [5.993, 2.756, 0.897], [7.161, 9.52, 10.554], [2.621, 3.94, 1.499], [6.26, 4.9, 6.159], [0.635, 2.6, 1.937], [9.308, 10.325, 0.696], [10.592, 10.155, 5.799], [7.262, 10.748, 8.289], [5.58, 7.572, 8.923], [6.849, 0.746, 2.311], [7.49, 8.77, 2.386], [6.418, 8.272, 4.561], [7.947, 7.059, 6.842], [9.13, 4.593, 6.223], [8.822, 3.399, 8.718], [10.006, 0.945, 8.606], [4.166, 0.9, 6.44], [3.771, 8.837, 9.803], [10.795, 7.957, 7.19], [6.969, 5.168, 8.569], [0.857, 0.189, 3.095], [9.258, 10.712, 3.445], [4.618, 9.753, 1.802], [0.731, 5.494, 6.154], [8.702, 2.301, 1.968], [7.294, 5.713, 3.988], [0.349, 3.213, 9.808], [7.286, 3.369, 3.686], [9.886, 2.231, 4.605], [10.542, 7.458, 0.266], [10.488, 4.898, 1.385], [9.564, 7.664, 4.806], [3.243, 1.36, 3.525], [10.267, 8.485, 2.391], [3.514, 3.188, 10.006], [7.857, 1.381, 10.538], [6.604, 0.199, 4.801], [1.731, 6.243, 2.586], [2.336, 9.554, 6.72], [2.136, 6.723, 8.243], [3.928, 5.264, 4.934], [9.465, 8.988, 9.329], [7.908, 6.966, 10.344], [8.538, 6.611, 2.109], [2.05, 7.058, 10.69], [3.026, 0.941, 0.884], [1.648, 8.746, 3.497], [1.972, 9.341, 1.028], [1.643, 3.558, 4.461], [2.1, 1.169, 8.733]], "Si": [[10.253, 2.613, 8.667], [7.267, 1.825, 1.137]], "Ta": [[8.664, 10.64, 9.648], [3.677, 6.885, 9.512], [1.126, 7.744, 1.605], [10.754, 9.584, 4.03], [10.717, 3.618, 5.48], [3.969, 9.26, 6.037], [5.558, 4.478, 4.31], [9.784, 6.584, 6.586], [0.985, 4.46, 2.56], [7.916, 7.448, 3.802], [8.415, 5.345, 9.745], [3.058, 2.188, 5.14]]}}, "structure_relaxed_by_dft": {"cubic_cell_side_angstrom": 10.829, "positions_angstrom": {"Hf": [[6.0, 9.888, 3.151], [8.034, 1.524, 4.081], [2.837, 5.498, 6.607], [5.674, 9.593, 9.276], [6.228, 0.746, 6.708], [1.765, 2.47, 0.206], [8.716, 8.334, 0.772], [0.474, 7.666, 9.186], [0.87, 10.826, 7.351], [2.589, 10.495, 10.178], [6.005, 6.638, 7.204], [7.445, 3.639, 7.183], [4.523, 4.083, 0.832], [3.866, 2.182, 8.341], [10.337, 0.904, 1.777], [8.592, 4.613, 2.441], [2.903, 10.456, 2.58]], "O": [[7.789, 1.958, 6.142], [3.04, 3.467, 6.898], [8.042, 4.441, 0.496], [4.165, 7.391, 6.262], [4.308, 5.595, 8.055], [9.936, 6.043, 8.628], [4.534, 5.842, 10.791], [5.48, 9.573, 7.139], [4.109, 9.789, 4.24], [5.859, 2.473, 7.821], [1.19, 9.558, 9.014], [5.133, 4.849, 2.544], [4.997, 2.767, 4.871], [4.487, 0.412, 9.319], [0.093, 2.833, 7.213], [10.211, 4.682, 3.804], [1.695, 1.2, 5.926], [0.667, 0.742, 0.155], [5.998, 2.76, 0.896], [7.171, 9.522, 10.547], [2.618, 3.939, 1.504], [6.27, 4.906, 6.153], [0.624, 2.604, 1.937], [9.313, 10.322, 0.704], [10.592, 10.165, 5.807], [7.26, 10.752, 8.291], [5.574, 7.579, 8.908], [6.859, 0.754, 2.322], [7.487, 8.772, 2.389], [6.401, 8.27, 4.565], [7.953, 7.056, 6.835], [9.125, 4.598, 6.23], [8.816, 3.398, 8.721], [10.01, 0.951, 8.607], [4.167, 0.896, 6.443], [3.78, 8.838, 9.822], [10.809, 7.976, 7.207], [6.967, 5.182, 8.565], [0.861, 0.175, 3.076], [9.267, 10.727, 3.453], [4.626, 9.789, 1.782], [0.723, 5.51, 6.15], [8.708, 2.311, 1.976], [7.28, 5.714, 3.975], [0.34, 3.217, 9.823], [7.288, 3.371, 3.683], [9.885, 2.233, 4.614], [10.546, 7.463, 0.273], [10.481, 4.905, 1.389], [9.576, 7.678, 4.815], [3.24, 1.375, 3.532], [10.276, 8.492, 2.396], [3.517, 3.193, 10.011], [7.884, 1.382, 10.55], [6.616, 0.189, 4.806], [1.732, 6.241, 2.591], [2.345, 9.557, 6.707], [2.144, 6.726, 8.249], [3.925, 5.227, 4.945], [9.484, 8.988, 9.34], [7.914, 6.972, 10.345], [8.538, 6.621, 2.112], [2.047, 7.059, 10.696], [3.021, 0.956, 0.882], [1.653, 8.747, 3.514], [1.983, 9.353, 1.035], [1.634, 3.561, 4.462], [2.101, 1.163, 8.735]], "Si": [[10.252, 2.615, 8.672], [7.276, 1.832, 1.142]], "Ta": [[8.67, 10.641, 9.652], [3.691, 6.886, 9.513], [1.137, 7.747, 1.606], [10.757, 9.576, 4.033], [10.713, 3.63, 5.486], [3.978, 9.252, 6.02], [5.572, 4.463, 4.312], [9.807, 6.595, 6.584], [0.982, 4.458, 2.569], [7.914, 7.453, 3.804], [8.421, 5.347, 9.744], [3.063, 2.198, 5.16]]}}, "run_times": ["melt and quench on the learned potential PET-MAD-S 1.6 (with VASP's single points, to correct its pressure), 6 runs (99 to 102 atoms): 3,891 to 9,817 s each on 4 vCPUs (AMD EPYC, Intel Xeon).", "r²SCAN+rVV10 relaxation in VASP, 6 runs (99 to 102 atoms): 421 to 1,571 s each on 16 vCPUs (AMD EPYC, Intel Xeon).", "r²SCAN response to a field in VASP, 4 runs (99 to 102 atoms): 1,094 to 1,932 s each on 16 vCPUs (AMD EPYC, Intel Xeon).", "r²SCAN+rVV10 force constants in VASP, 4 runs (99 to 102 atoms): 773 to 1,303 s each on 16 vCPUs (AMD EPYC, Intel Xeon).", "r²SCAN+rVV10 elastic constants in VASP, 6 runs (99 to 102 atoms): 807 to 1,632 s each on 16 vCPUs (AMD EPYC, Intel Xeon).", "HSE06 levels in VASP, 4 runs (99 to 102 atoms): 200 to 330 s each on 16 vCPUs (AMD EPYC, Intel Xeon).", "r²SCAN optical spectrum in VASP, 4 runs (99 to 102 atoms): 639 to 1,158 s each on 16 vCPUs (AMD EPYC, Intel Xeon)."]}